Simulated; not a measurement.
{"formula": "Na6BiF12", "space_group": "P-1", "property": "orbital make-up of the electronic states", "method": {"name": "r²SCAN, with Löwdin's projections of the states", "program": "our DFT code", "known_error": "In our tests on 61 crystals, our DFT code and VASP agreed within 0.05 eV on a centre and 1 point on a share nine times in ten, but another choice of orbitals often changes a share by 10 to 60% of itself, and typically moves a centre by 0.1 eV, or by 0.3 for an early metal's d and 0.7 for a metal's p."}, "notes": ["Our DFT code projects the states on free atoms' orbitals, made orthogonal by Löwdin's method, and our own script averages over energy, so counts and shares are approximate.", "A shell's centre is the mean energy of the middle 80% of its filled states, over all its element's atoms, and its marks are the means around their 10% and 90% points. Its count includes its share of the bonds, so a formally empty shell has one too.", "What a shell has below the lowest energy that is counted, as in the 2s bands of N, O and F, is left out, so its count can be short.", "Energies are from the valence-band top, and states are counted down to −12 eV, or −17 for Bi 6s. A shell may have gaps between its marks, so its centre is a mean and needn't be a level. Weight in a distant band can pull a mark far out, and the centre too.", "The shares of the highest filled and the lowest empty state are means over any states that are degenerate with them. Those within 0.3 eV can differ, since a flatter band nearby can outweigh that state.", "The rest of the states lies in shells that aren't named, such as most elements' outer s, or in no orbital, as between the atoms. Most metals' empty p shells aren't projected on, so their neighbours' counts and shares take in part of that weight.", "These states are calculated without spin–orbit coupling, which would split Bi 6p.", "The remaining notes are on the crystal's structure and ground state.", "Where the moments lie on non-metals, the gap in r²SCAN can be far narrower than a hybrid functional's.", "r²SCAN can choose the wrong magnetic order, or give one to a crystal that really has none."], "values": {"filled_shells": {"Bi 6s": {"electrons_per_atom": 0.9, "centre_eV": -9.81, "lower_mark_eV": -9.9, "upper_mark_eV": -9.8}, "Bi 6p": {"electrons_per_atom": 0.8, "centre_eV": -5.36, "lower_mark_eV": -5.6, "upper_mark_eV": -4.2}, "F 2p": {"electrons_per_atom": 5.6, "centre_eV": -2.2, "lower_mark_eV": -4.5, "upper_mark_eV": -0.3}}, "shares_within_0.3_eV_of_the_valence_band_top_percent": {"F 2p": 99, "the rest": 1}, "shares_within_0.3_eV_of_the_conduction_band_bottom_percent": {"F 2p": 98, "the rest": 2}, "shares_of_the_highest_filled_state_percent": {"F 2p": 99, "the rest": 1}, "shares_of_the_lowest_empty_state_percent": {"F 2p": 96, "Bi 6s": 1, "the rest": 3}, "other_spins_edge_below_the_valence_band_top_eV": 0.03, "other_spins_edge_above_the_conduction_band_bottom_eV": 0.39, "top_and_bottom_have_opposite_spins": false}, "structure": {"cell": {"a": 6.238, "b": 6.371, "c": 7.016, "alpha": 72.4, "beta": 83.79, "gamma": 89.04}, "sites": [["Na", "2i", 0.1084, 0.3615, 0.3831], ["Na", "2i", 0.3528, 0.6293, 0.8422], ["Na", "2i", 0.4549, 0.746, 0.3556], ["Bi", "1a", 0, 0, 0], ["F", "2i", 0.024, 0.2837, 0.0661], ["F", "2i", 0.0694, 0.8616, 0.2842], ["F", "2i", 0.2357, 0.5113, 0.6054], ["F", "2i", 0.3127, 0.0127, 0.8955], ["F", "2i", 0.3541, 0.56, 0.1632], ["F", "2i", 0.4154, 0.1141, 0.4081]], "relaxed_in": "r²SCAN", "starting_structure": "a calculated one from the Alexandria database"}, "ground_state": {"method": "r²SCAN", "program": "our DFT code", "energy_above_hull_meV_per_atom": 80, "magnetic_order": "ferromagnetic"}, "notes_on_the_results": {"notes": ["The remaining notes are on the crystal's structure and ground state.", "The crystal's relaxation began in space group R-3 with 19 atoms in the primitive cell, and didn't keep that symmetry."]}, "run_times": {"this_property": ["Our DFT code, r²SCAN single point with density of states (19 atoms, 4×4×4 k-mesh, 9×9×9 k-mesh for the density of states, spin-polarised): 2.1 min on 16 vCPUs (Intel Xeon)."]}}